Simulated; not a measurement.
{"formula": "Ag3Au4Ga4", "space_group": "P-1", "property": "Mössbauer parameters", "of": {"nucleus": "197Au"}, "method": {"name": "r²SCAN", "program": "dft", "known_error": "Those of linear gold(I) were 11 to 38% too small, and those of square-planar gold(III) up to 1.9 mm/s off, most of all where the measured one is near zero."}, "notes": ["Spin–orbit coupling is left out, which can move the gradients at and beside Au. In our tests it moved some heavy elements' by next to nothing, and Bi's in Bi₂Se₃ by over half.", "Where the asymmetry is near 1, the signs and Vzz's axis say little.", "The remaining notes are on the crystal's structure and ground state.", "The crystal's structure is within 0.1 Å of space group Immm."], "caution": "Some of these results are doubtful; see the notes after them.", "values": {"sites": {"Au1": {"isomer_shift_mm_per_s": null, "quadrupole_splitting_mm_per_s": 0.89, "Vzz_1e21_V_per_m2": 7.28, "asymmetry": 0.99}, "Au2": {"isomer_shift_mm_per_s": null, "quadrupole_splitting_mm_per_s": -0.72, "Vzz_1e21_V_per_m2": -6.68, "asymmetry": 0.33, "Vzz_axis": "towards a neighbouring Au"}}}, "structure": {"cell": {"a": 2.998, "b": 4.554, "c": 14.209, "alpha": 99.04, "beta": 96.26, "gamma": 90.21}, "sites": [["Ag", "1a", 0, 0, 0], ["Ag", "2i", 0.1407, 0.6418, 0.2805], ["Au", "2i", 0.3164, 0.8142, 0.6308], ["Au", "2i", 0.4508, 0.4509, 0.9006], ["Ga", "2i", 0.269, 0.2678, 0.5362], ["Ga", "2i", 0.4058, 0.9093, 0.8167]], "relaxed_in": "r²SCAN", "starting_structure": "a calculated one from the Alexandria database"}, "ground_state": {"method": "r²SCAN", "program": "dft", "energy_above_hull_meV_per_atom": 79, "magnetic_order": "none"}, "notes_on_the_results": {"notes": ["The parameters are for atoms at rest. Velocities are for the γ ray of 77.3 keV. The splitting has the sign of eQVzz, for the ground level's tabulated quadrupole moment Q of +547 mb (Stone, IAEA, INDC(NDS)-0833, 2021). A site's number counts its element's sites in the structure's order.", "At Au1 the isomer shift comes out as +2.28 mm/s.", "At Au1, a coarser mesh of k-points changes the quadrupole splitting by 0.06 mm/s.", "At Au1 the asymmetry is so near 1 that the quadrupole splitting and Vzz have no sign.", "At Au2 the isomer shift comes out as +1.64 mm/s.", "At Au2, a coarser mesh of k-points changes the quadrupole splitting by 0.05 mm/s.", "By Löwdin's projections in the DFT code, Au1's d orbitals hold 9.62 electrons, and dxy + dx²−y² − (dxz + dyz)/2 − dz² is −0.08, with z along the axis of Vzz; Au2's d orbitals hold 9.70 electrons, and dxy + dx²−y² − (dxz + dyz)/2 − dz² is −0.01, with z along the axis of Vzz. These counts move charge from anions to cations, so they compare only between sites with like neighbours, and to about 0.03 electron. A positive imbalance makes Vzz more positive, but uneven p orbitals, which aren't counted, often outweigh it.", "The isomer shift is against a source in Pt, from the density at the nucleus by a straight line that is fitted to the measured shifts of 12 sites. It misses those by nearly a fifth of their range, so the shift isn't given as a value."]}, "run_times": {"this_property": ["r²SCAN single point with electric field gradients (11 atoms, 1,008 k-points): 22 s on 16 vCPUs (AMD EPYC).", "r²SCAN single point with electric field gradients on a coarser k-mesh as a check (11 atoms, 486 k-points): 88 s on 4 vCPUs (Intel Xeon).", "r²SCAN single point (11 atoms, 486 k-points): 66 s on 16 vCPUs (Intel Xeon).", "Together these used 29 vCPU-minutes."]}}